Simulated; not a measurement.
{"subject": "Segregation of F as an interstitial to the coincidence interface of Al3Sc(111) with N-terminated WC-type TaN(0001)", "series": ["Guests as interstitials at the coincidence interface of Al3Sc(111) with N-terminated WC-type TaN(0001), in which the guest changes", "F as an interstitial at the interfaces of Al3Sc (L12), in which the other material or the faces that meet changes"], "method": "Plane-wave PAW r²SCAN, at a cutoff of 570 eV, with no spin–orbit coupling, zero-point energy or entropy. The periodic cell has 156 sites and one guest for every 0.87 nm² of the interface, 10.0 Å from its images. Its size is fixed, and its second interface, whose atoms are held, is 13.1 Å away across the Al3Sc. The learned potential PET-MAD proposed forms at the interface from 57 starts. r²SCAN relaxed 6 of those forms, mostly the likeliest to be lowest. The perfect crystal, in a cell of 108 sites, was searched likewise. Throughout, the perfect crystal included, the guest is an added atom. It may prefer another sort of site, which isn't compared here. A guest beside a vacancy wasn't tried, and a large one may lie lower there. Nor was it tried on the sites of the TaN or inside that, where it may lie lower. Relaxations ran to 0.015 eV/Å, looser than the program's default, on 4 k-points with a Gaussian smearing of 0.25 eV. Each energy is a single point on 28 k-points, at a smearing of 0.15 eV, with a search for lower electronic states, extrapolated to no smearing. In those the program solves a few k-points and interpolates to the rest, which isn't its default, and the search's trials take a coarser mesh. The other cells' meshes are about as dense. The other methods are such single points on r²SCAN's lowest structures, scaled to their own volume of Al3Sc: PBEsol (510 eV, lengths × 0.9961) and RPBE (510 eV, lengths × 1.0128). Neighbours are an element's atoms up to 1.25 times as far as its nearest. A Bader charge is left out where the program warned that the basins are ill-defined. A segregation energy is a form's energy less that of the guest's lowest form in the perfect crystal, so a negative one means that the interface binds it. Whether the guest would dissolve or precipitate isn't tested.", "known_errors": "In our tests on 6 cases at interfaces, twice the area moved the lowest segregation energy by 0.04 eV on average (8% of the mean size, and at most 0.11 eV), and the change in the work of separation by 0.07 eV on average (8% of the mean size, and at most 0.18 eV). Harder searches on other potentials found a form over 0.05 eV lower, in the bulk or at the interface, in none of 20 random cases, and on the faces in 4 of 20. None of those tests had a compound wire or SiO2. An added guest in a conducting compound has many forms. ", "lab_check": "Too few measurements could be compared to pass or fail our segregation energies at interfaces. Against the only one, a loosely measured enthalpy at Al's interface with Al₂O₃, r²SCAN bound the guest too weakly, by 57% of the measured size.", "clean_interface": {"method": "r²SCAN", "surface_cells_of_wire_and_partner": [1, 4], "angle_between_their_shortest_lattice_vectors_deg": 0.0, "wire_strain_percent": 0, "partner_principal_strains_percent": [-1.6, -1.6], "wire_thickness_A": 13.1, "partner_thickness_A": 9.9, "wire_atoms_in_a_full_layer": 12, "wire_atoms_added_at_the_interface": 0, "wires_outer_layers": [{"atoms": 12, "spacing_from_the_partners_first_layer_A": 1.2}], "pairs_across_the_interface": {"Al-N": {"shortest_A": 2.01, "within_2.3_A": {"pairs_per_nm2": 31.1, "mean_A": 2.02}}, "Al-Ta": {"shortest_A": 3.06, "within_3.49_A": {"pairs_per_nm2": 31.1, "mean_A": 3.08}}, "Sc-N": {"shortest_A": 2.17, "within_2.89_A": {"pairs_per_nm2": 10.4, "mean_A": 2.17}}, "Sc-Ta": {"shortest_A": 3.2, "within_4.08_A": {"pairs_per_nm2": 10.4, "mean_A": 3.2}}}, "work_of_separation_J_m2": 5.52, "work_of_parting_one_layer_within_the_wire_J_m2": 2.63, "found_by": "learned potentials' searches over translations and the number of the wire's formula units, with the lowest forms relaxed in r²SCAN. The orientation and termination were chosen, and the interface was kept sharp."}, "in_the_perfect_crystal": [{"form": "interstitial", "r²SCAN": {"nearest_site_of_the_clean_cell_A": 1.69, "guest_to_neighbours_A": {"Al": [1.94, 1.94, 1.94], "Sc": [2.19]}, "guest_Voronoi_volume_A3": 11.8, "largest_move_of_the_host_A": 0.26, "guest_Bader_charge_e": -1.12}}, {"form": "interstitial", "r²SCAN": {"nearest_site_of_the_clean_cell_A": 1.48, "guest_to_neighbours_A": {"Al": [1.82, 1.82], "Sc": [2.37, 2.37]}, "guest_Voronoi_volume_A3": 11.6, "largest_move_of_the_host_A": 0.35, "guest_Bader_charge_e": -1.1, "above_the_lowest_eV": 0.1}}], "at_the_interface": [{"form": "interstitial, 1.2 Å from the plane", "such_places_per_nm2": 3.46, "r²SCAN": {"nearest_site_of_the_clean_cell_A": 1.73, "guest_to_neighbours_A": {"Al": [1.93, 1.93, 1.93], "Sc": [2.05], "N": [2.47, 2.47, 2.47]}, "guest_Voronoi_volume_A3": 10.7, "largest_move_of_the_host_A": 0.32, "guest_Bader_charge_e": -1.03, "segregation_energy_eV": -1.13}}, {"form": "interstitial, 1.4 Å from the plane", "such_places_per_nm2": 10.37, "r²SCAN": {"nearest_site_of_the_clean_cell_A": 1.59, "guest_to_neighbours_A": {"Al": [1.92, 1.92, 1.95], "Sc": [2.12], "N": [2.45, 2.7, 2.7]}, "guest_Voronoi_volume_A3": 10.9, "largest_move_of_the_host_A": 0.39, "segregation_energy_eV": -1.1}}, {"form": "interstitial, 2.8 Å from the plane", "such_places_per_nm2": 3.46, "r²SCAN": {"nearest_site_of_the_clean_cell_A": 1.68, "guest_to_neighbours_A": {"Al": [1.94, 1.95, 1.95], "Sc": [2.15]}, "guest_Voronoi_volume_A3": 11.5, "largest_move_of_the_host_A": 0.28, "segregation_energy_eV": -0.09}}, {"form": "interstitial, 2.8 Å from the plane", "such_places_per_nm2": 10.37, "r²SCAN": {"nearest_site_of_the_clean_cell_A": 1.48, "guest_to_neighbours_A": {"Al": [1.85, 1.85], "Sc": [2.3, 2.3]}, "guest_Voronoi_volume_A3": 11.6, "largest_move_of_the_host_A": 0.38, "segregation_energy_eV": -0.06}}, {"form": "interstitial, 3.6 Å from the plane", "such_places_per_nm2": 10.37, "r²SCAN": {"nearest_site_of_the_clean_cell_A": 1.68, "guest_to_neighbours_A": {"Al": [1.95, 1.95, 1.99], "Sc": [2.18]}, "guest_Voronoi_volume_A3": 12.0, "largest_move_of_the_host_A": 0.28, "segregation_energy_eV": 0.03}}, {"form": "interstitial, 3.4 Å from the plane", "such_places_per_nm2": 10.37, "r²SCAN": {"nearest_site_of_the_clean_cell_A": 1.51, "guest_to_neighbours_A": {"Al": [1.82, 1.82], "Sc": [2.3, 2.33]}, "guest_Voronoi_volume_A3": 11.3, "largest_move_of_the_host_A": 0.32, "segregation_energy_eV": 0.18}}], "lowest_form": {"segregation_energy_eV": {"r²SCAN": -1.13, "PBEsol": -0.98, "RPBE": -0.89}, "agreement": "The methods agree on the sign. In r²SCAN, PBEsol and RPBE the interface binds the guest. They span 0.24 eV, or 21% of the largest."}, "cohesion": {"method": "The cell is parted between its two materials by 13 Å of vacuum, with a dipole correction, and relaxed. The change in the work of separation is the guest's energy on the faces less that in its lowest form at the interface (Rice and Wang's measure), so a positive one strengthens it and a negative one embrittles it. This is ideal brittle parting, with no plasticity, and it matters only as far as the guest gathers there. r²SCAN relaxed 4 forms on the faces, all but one from the potential. The two materials stay joined at the cell's second interface.", "lab_check": "This sort missed its lab check, of the sign of a guest's effect on adhesion. With the guest in the lowest form that counted on either face, r²SCAN (in some cases r²SCAN+rVV10) had the right sign in 12 of 13 cases where it lowers a measured adhesion, and in 6 of 11 where it raises one (3 of 11 before we found values on oxides' faces unsound, and stopped counting them). With the guest kept on the wire's face those were 9 of 13 and 9 of 11. Most of the measurements are loose, and a bare face can be far more reactive than a real one.", "doubts": ["Some of these results are doubtful; see the notes after them."], "with_the_guest_on_the_face_of_the_wire": {"form": "added, 1.3 Å beyond the outermost plane of the face of Al3Sc", "r²SCAN": {"guest_to_neighbours_A": {"Al": [1.81], "Sc": [2.12]}, "largest_move_of_the_host_A": 0.26, "guest_Bader_charge_e": -0.92, "change_in_work_function_eV": -0.01, "segregation_energy_eV": -2.57}, "change_in_work_of_separation_eV_per_guest": {"r²SCAN": -1.44, "PBEsol": -1.5, "RPBE": -1.61}, "at_this_coverage": {"r²SCAN": {"J_m2": -0.27, "percent_of_the_clean_work": -4.8}}, "agreement": "The methods agree on the sign. In r²SCAN, PBEsol and RPBE it lowers the work of this parting, which isn't the easiest. They span 0.17 eV, or 11% of the largest."}, "with_the_guest_on_the_face_of_the_other_material": {"form": "added, on an atom of Ta that has come out through the N layer of the face of TaN", "r²SCAN": {"guest_to_neighbours_A": {"Ta": [1.87]}, "largest_move_of_the_host_A": 0.06, "guest_Bader_charge_e": -0.66, "change_in_work_function_eV": 1.6, "segregation_energy_eV": -3.44}, "change_in_work_of_separation_eV_per_guest": {"r²SCAN": -2.31, "PBEsol": -2.38, "RPBE": -2.63}, "at_this_coverage": {"r²SCAN": {"J_m2": -0.43, "percent_of_the_clean_work": -7.7}}, "agreement": "The methods agree on the sign. In r²SCAN, PBEsol and RPBE it lowers the work of separation of the interface. They span 0.32 eV, or 12% of the largest."}, "notes_on_the_results": {"doubts": ["Relaxed again without the guest, the host of the form on the TaN ends in another form, 1.42 eV below the clean parted cell in r²SCAN. The guest's energies there count from that host. If it takes that form only once the guest has gone, they're too high by as much.", "The clean Al3Sc parts more easily within itself, so this isn't where the joint would break, and its own atoms may also gain by staying on the other face.", "So its faces are metastable, and the value of a guest that disturbs them is unsure by up to about 1.4 eV."]}}, "structure": {"about": "The lowest form at the interface, relaxed in r²SCAN, in Å, from the guest outwards. The interface is normal to z.", "cell": [[8.669, 5.005, 0.0], [-8.669, 5.005, 0.0], [-2.89, 1.668, 22.965]], "atoms": "F 0.00 0.00 0.00; Al 0.00 -1.78 0.75; Al 1.54 0.89 0.75; Al -1.54 0.89 0.75; Sc 0.00 0.00 -2.05; N -1.41 -0.82 1.85; N 1.41 -0.82 1.85; N 0.00 1.63 1.85; Ta 0.00 0.00 3.28; Al -1.45 2.49 -1.71; Al 1.45 2.49 -1.71; Al -1.43 -2.50 -1.71; Al 2.88 0.01 -1.71; Al 1.43 -2.50 -1.71; Al -2.88 0.01 -1.71; Sc -2.91 -1.68 0.54; Sc 0.00 3.36 0.54; Sc 2.91 -1.68 0.54; N 0.00 -3.37 1.83; N -2.92 1.69 1.83; N 2.92 1.69 1.83; Ta 2.89 -0.01 3.28; Ta 1.44 2.51 3.28; Ta 1.45 -2.50 3.28; Ta -2.89 -0.01 3.28; Ta -1.45 -2.50 3.28; Ta -1.44 2.51 3.28; Al -2.89 3.40 0.69; Al -4.39 0.80 0.68; Al 4.39 0.80 0.69; Al 0.00 1.70 -4.21; Al 1.47 -0.85 -4.21; Al -1.47 -0.85 -4.21; N -4.37 -0.81 1.89; N -1.48 4.19 1.89; N 4.37 -0.81 1.89; N 1.45 -0.84 4.73; N 0.00 1.67 4.73; N -1.45 -0.84 4.73; Sc -2.88 1.66 -4.07; Sc 2.88 1.66 -4.07; Sc 0.00 -3.33 -4.07; Al 4.33 2.50 -1.72; Al 0.00 -5.00 -1.72; Al 4.34 -2.51 -1.72; N 2.89 1.67 4.73; N 0.00 -3.34 4.73; N -2.89 1.67 4.73; Ta 0.00 5.00 3.28; Ta -4.33 -2.50 3.28; Ta -4.34 2.51 3.28; Al -5.78 -1.60 0.68; Sc -5.78 0.00 -1.76; Sc 5.78 0.00 -1.75; Al 2.90 -3.35 -4.13; Al -4.35 -0.84 -4.13; Al 4.35 -0.84 -4.13; Ta 0.00 0.00 6.18; N -5.78 1.63 1.89; N 5.78 1.63 1.89; N 1.44 4.17 4.74; N 4.33 -0.84 4.74; N -1.44 4.17 4.74; N -4.33 -0.84 4.74; N -2.89 -3.33 4.74; Ta -5.78 0.00 3.30; Ta 5.78 0.00 3.30; Al -1.45 0.83 -6.51; Al 0.00 -1.67 -6.51; Al 1.45 0.83 -6.51; Ta 1.44 2.50 6.18; Ta 2.89 0.00 6.18; Ta -1.45 2.50 6.18; Ta 1.44 -2.50 6.18; Ta -2.89 0.00 6.18; Ta -1.44 -2.50 6.18; Al -7.17 0.80 0.69; Al 7.17 0.80 0.69; Al 5.77 1.66 -4.13; Sc 0.00 3.35 -6.50; Sc 2.90 -1.68 -6.49; Sc -2.90 -1.68 -6.49; N -7.19 -0.82 1.89; N -5.78 1.67 4.74; N 0.00 1.67 7.62; N 1.45 -0.84 7.62; N -1.45 -0.84 7.62; Al 4.34 0.82 -6.48; Al -4.34 0.82 -6.49; Al 1.45 -4.18 -6.49; Ta 0.00 5.00 6.18; Ta 4.33 2.50 6.18; Ta -4.34 2.50 6.18; N 2.89 1.67 7.62; N -2.89 1.67 7.62; N 0.00 -3.34 7.62; Al 7.22 -0.83 -4.13; Al -7.22 -0.83 -4.13; Ta 5.78 0.00 6.18; Ta -5.78 0.00 6.18; N 1.44 4.17 7.62; N -1.44 4.17 7.62; N 4.33 -0.84 7.62; N -2.89 -3.33 7.62; N -4.33 -0.84 7.62; Al 5.78 -1.66 -6.48; Al -5.78 -1.66 -6.49; Sc 0.00 0.00 -8.93; Ta 0.00 0.00 9.07; Al -1.42 2.51 -8.81; Al 1.47 -2.49 -8.81; Al -2.89 -0.03 -8.82; Al 2.89 -0.03 -8.82; Al 1.42 2.52 -8.82; Al -1.47 -2.49 -8.82; Ta 1.44 2.50 9.07; Ta 2.89 -0.01 9.07; Ta -1.44 2.50 9.07; Ta 1.45 -2.50 9.07; Ta -2.89 -0.01 9.07; Ta -1.45 -2.50 9.07; N -5.78 1.67 7.62; Al 7.21 0.83 -6.49; Al -4.32 -2.49 -8.81; Al 4.31 -2.49 -8.81; Ta 0.00 5.00 9.07; Ta -4.33 -2.50 9.07; Ta -4.34 2.50 9.07; N 0.00 1.62 10.51; N 1.40 -0.81 10.51; N -1.40 -0.81 10.51; Sc 5.78 0.00 -8.92; Sc -5.78 0.00 -8.92; Ta 5.78 0.00 9.07; Ta -5.78 0.00 9.07; N 2.89 1.67 10.44; N -2.89 1.67 10.44; N 0.00 -3.34 10.44; N 4.38 -0.81 10.51; N -1.49 4.20 10.51; N -4.38 -0.81 10.51; Al 0.00 1.63 -11.32; Al 1.42 -0.82 -11.32; Al -1.42 -0.82 -11.32; Sc 2.89 1.67 -11.08; Sc -2.89 1.67 -11.08; Sc 0.00 -3.34 -11.08; N 5.78 1.62 10.51; N -5.78 1.62 10.51; Al 4.36 -0.82 -11.32; Al 2.89 -3.37 -11.32; Al -4.36 -0.82 -11.32; Al 8.67 -0.02 -8.81; N -7.18 -0.81 10.51; Al 5.78 1.63 -11.32; Al 7.20 -0.82 -11.32; Al -7.20 -0.82 -11.32"}, "run_times": ["relaxations with the learned potential PET-MAD, which propose the guest's sites, 4 runs (108 to 156 atoms): 115 to 223 s each on 16 vCPUs (AMD EPYC, Intel Xeon).", "r²SCAN relaxation, 19 runs (108 to 157 atoms): 80 to 1,790 s each on 8 vCPUs (AMD EPYC, AMD EPYC 9755, Intel Xeon).", "r²SCAN single point, with a search for lower electronic states, in the DFT code, 3 runs (108 to 109 atoms): 279 to 431 s each on 8 vCPUs (AMD EPYC).", "PBEsol stresses of the perfect crystal, for its lattice, in the DFT code (4 atoms): 5 s on 16 vCPUs (AMD EPYC).", "PBEsol single point, with a search for lower electronic states, in the DFT code, 2 runs (108 to 109 atoms): 109 to 113 s each on 8 vCPUs (AMD EPYC).", "RPBE stresses of the perfect crystal, for its lattice, in the DFT code (4 atoms): 5 s on 16 vCPUs (AMD EPYC).", "RPBE single point, with a search for lower electronic states, in the DFT code, 2 runs (108 to 109 atoms): 134 to 137 s each on 8 vCPUs (AMD EPYC).", "r²SCAN single point, with a search for lower electronic states, in the DFT code, 7 runs (156 to 157 atoms): 881 to 2,244 s each on 16 vCPUs (AMD EPYC, Intel Xeon).", "PBEsol single point, with a search for lower electronic states, in the DFT code, 7 runs (156 to 157 atoms): 23 to 74 s each on one H100.", "RPBE single point, with a search for lower electronic states, in the DFT code, 7 runs (156 to 157 atoms): 24 to 127 s each on one H100.", "r²SCAN single point, with a search for lower electronic states, in the DFT code, 5 runs (156 to 157 atoms): 91 to 262 s each on one H100."]}